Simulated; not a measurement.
{"material": "amorphous Ta₅₅Ti₃₈Al₇ oxide", "family": "amorphous high-κ oxides", "design": {"base": "Ta", "second": "Al", "second_percent": 7, "third": "Ti", "third_percent": 38, "fourth": null, "fourth_percent": 0, "nitrogen": 0}, "nominal_atomic_percent": {"Al": 2.16, "O": 69.14, "Ta": 16.98, "Ti": 11.73}, "method": "One cell of this glass, which learned potentials quenched from the melt and DFT then relaxed. One cell's values scatter about the glass's. Springs kept the hot anions from pairing. So fast a quench leaves more disorder than a real glass has, and the composition may really crystallise or unmix. VASP then calculated the cells in r²SCAN+rVV10 at one k-point, without spin. A cell counts as relaxed if no force is over 0.15 eV/Å. A learned potential proposes how the ions follow a strain or a field, and directions in which it slides are pinned. That can leave one cell's modulus a fifth too high. The moduli are Voigt's averages, an upper bound. Neighbours are counted within 1.32 times the cation's usual distance to its three nearest anions, and their means are over the cations. The mean bond length averages each kind of bond's median. The formation energy is from the elements' crystals and molecules, whose runs had their own cutoff and k-meshes, with no correction. The electrons' responses are plain r²SCAN's. The spectrum is of independent electrons on a finer mesh, with the empty bands raised by HSE06's shift. Tauc's line is fitted where α is 30,000 to 200,000 per cm, and no gap is given where it ends well below the cells' lowest transitions. The index is at 633 nm, from ε∞ in a finite field, with that spectrum's dispersion.", "check_against_measurements": {"summary": "Against measurements on dense films and bulk glasses of oxides and oxynitrides, this method's mean error, and its root-mean-square error in a change, were: density 1% low and 5% (45 cases); Young's modulus 18% low and 21% (29 cases); index 1% high and 3% (34 cases); dielectric constant κ 3% low and 37% (76 cases); Tauc gap 13% low and 23% (31 cases, and 1 with no value). Over amorphous materials of all sorts, they were 1% high and 2% for 50 bond lengths, and 1% high and 13% for 53 coordination numbers. No formation energy or thermal conductivity was compared.", "properties": {"density": {"bar": "met", "least_change_taken_as_resolved": "12%"}, "Young's modulus": {"bar": "missed, with an error in a change of 21% (23% among films), against a bar of 11% and 64% for predicting no change", "least_change_taken_as_resolved": "26%"}, "refractive index": {"bar": "missed, with an error in a change of 4.1% among films, against a bar of 3.5% and 19% for predicting no change", "least_change_taken_as_resolved": "7%"}, "dielectric constant κ": {"bar": "missed, with an error in a change of 37% (45% among films), against a bar of 15% and 90% for predicting no change", "least_change_taken_as_resolved": "57%"}, "Tauc gap": {"bar": "missed, with an error in a change of 23%, against a bar of 9% and 39% for predicting no change", "least_change_taken_as_resolved": "26%"}, "mean bond length": {"bar": "missed, with an error in a change of 2.7% among films, against a bar of 2% and 22% for predicting no change", "least_change_taken_as_resolved": "4%"}, "mean coordination number": {"bar": "missed, with an error in a change of 13% (15% among films), against a bar of 10% and 69% for predicting no change", "least_change_taken_as_resolved": "17%"}}}, "atoms_in_the_cell": {"Al": 2, "O": 72, "Ta": 18, "Ti": 12}, "density_g_per_cm3": 6.182, "youngs_modulus_gpa": 90.452, "mean_coordination": 5.656, "mean_bond_length_angstrom": 1.953, "formation_energy_ev_per_atom": -3.114, "static_dielectric_constant": 19.978, "refractive_index": 2.169, "tauc_gap_ev": 4.095, "bulk_modulus_gpa": 69.017, "shear_modulus_gpa": 35.29, "electronic_dielectric_constant": 4.482, "hse06_gap_between_levels_at_gamma_ev": 4.248, "failures": [], "structure_from_the_learned_potential": {"cubic_cell_side_angstrom": 11.187, "positions_angstrom": {"Al": [[3.585, 2.695, 1.087], [9.008, 0.828, 11.157]], "O": [[3.756, 9.17, 7.371], [8.475, 1.647, 1.454], [3.091, 3.08, 5.406], [6.994, 2.109, 10.401], [8.905, 9.151, 6.503], [0.91, 1.689, 5.121], [1.239, 6.327, 3.194], [3.19, 6.795, 9.298], [7.995, 0.845, 8.218], [1.039, 0.15, 9.407], [2.017, 10.952, 3.363], [3.414, 5.301, 4.049], [4.329, 4.246, 9.884], [7.454, 6.403, 2.478], [1.289, 5.459, 5.793], [0.608, 5.586, 9.462], [6.108, 9.441, 6.158], [11.005, 1.314, 2.727], [5.769, 7.086, 4.901], [10.228, 10.907, 0.594], [4.843, 4.243, 6.564], [3.651, 4.421, 1.385], [7.711, 10.846, 10.773], [6.644, 3.026, 3.27], [10.013, 6.539, 1.695], [2.969, 1.543, 10.947], [2.872, 2.201, 2.616], [10.97, 4.091, 3.393], [2.883, 8.827, 4.766], [6.144, 1.928, 5.711], [9.035, 2.273, 4.22], [10.08, 0.952, 6.665], [9.043, 8.339, 9.923], [4.211, 10.516, 1.551], [6.875, 4.378, 0.185], [4.821, 6.934, 2.236], [1.63, 3.489, 10.247], [8.592, 4.091, 1.936], [5.25, 2.174, 1.101], [10.81, 3.408, 0.678], [9.443, 3.994, 8.572], [7.135, 4.758, 5.499], [3.1, 1.628, 7.847], [0.288, 2.598, 8.416], [6.896, 8.946, 1.416], [9.65, 5.516, 10.585], [5.386, 8.462, 10.439], [9.707, 1.982, 10.011], [6.945, 9.572, 8.795], [10.356, 7.335, 4.652], [2.587, 4.504, 7.799], [4.948, 11.156, 9.921], [5.051, 9.234, 3.749], [9.79, 4.886, 5.713], [3.902, 6.628, 6.328], [3.921, 0.758, 5.346], [7.651, 6.733, 6.761], [6.825, 4.821, 8.324], [1.825, 6.132, 0.789], [0.331, 8.17, 11.069], [5.657, 7.406, 7.838], [8.367, 3.009, 6.736], [2.545, 8.146, 2.053], [10.193, 10.519, 4.261], [0.049, 8.985, 2.481], [7.882, 8.675, 3.94], [0.437, 8.56, 8.644], [9.763, 6.448, 7.882], [7.385, 6.933, 11.039], [5.583, 2.228, 8.337], [2.928, 9.432, 9.985], [1.65, 10.533, 0.694]], "Ta": [[6.422, 7.909, 2.929], [7.272, 8.833, 10.672], [0.28, 10.762, 1.946], [3.196, 5.962, 2.28], [6.956, 2.816, 1.455], [10.343, 1.091, 4.864], [10.471, 7.18, 9.368], [4.547, 2.307, 6.615], [10.789, 3.896, 9.992], [4.28, 8.201, 8.935], [6.057, 3.716, 9.569], [1.839, 1.816, 9.173], [4.473, 8.456, 5.713], [2.596, 1.55, 4.306], [0.54, 7.282, 1.617], [3.286, 9.54, 2.979], [8.369, 5.754, 0.923], [11.117, 5.61, 4.582]], "Ti": [[8.639, 5.035, 7.098], [9.406, 8.867, 4.813], [3.627, 10.927, 11.095], [10.1, 2.989, 2.273], [2.544, 5.042, 9.402], [7.41, 3.028, 5.032], [1.11, 9.564, 10.011], [9.351, 2.048, 8.011], [6.66, 0.553, 9.385], [5.951, 5.936, 6.412], [7.279, 8.637, 7.225], [3.085, 5.04, 5.843]]}}, "structure_relaxed_by_dft": {"cubic_cell_side_angstrom": 11.061, "positions_angstrom": {"Al": [[3.544, 2.851, 0.975], [8.803, 0.516, 0.059]], "O": [[3.785, 9.349, 7.241], [8.39, 1.558, 1.42], [3.192, 3.022, 5.156], [6.957, 2.032, 10.191], [9.006, 9.034, 6.553], [0.991, 1.711, 5.071], [1.231, 6.235, 3.108], [3.434, 6.933, 9.102], [7.668, 0.618, 7.967], [1.153, 0.246, 9.253], [2.1, 10.698, 3.273], [3.434, 5.337, 3.954], [4.319, 4.217, 9.807], [7.095, 6.234, 2.426], [1.25, 4.998, 5.613], [0.7, 5.783, 9.307], [6.316, 9.346, 6.128], [10.956, 1.279, 2.694], [5.831, 7.039, 4.87], [9.915, 10.503, 0.868], [4.786, 4.179, 6.474], [3.748, 4.562, 1.342], [7.397, 10.649, 10.658], [6.531, 2.943, 3.229], [9.818, 6.367, 1.983], [2.922, 1.635, 10.784], [2.815, 2.236, 2.457], [10.919, 3.975, 3.185], [2.996, 8.6, 4.652], [6.179, 1.858, 5.655], [8.991, 2.224, 4.145], [10.019, 0.879, 6.701], [8.583, 8.249, 9.299], [4.125, 10.41, 1.469], [6.892, 4.31, 0.147], [4.558, 7.392, 2.402], [1.697, 3.66, 10.126], [8.493, 3.991, 1.98], [5.172, 2.222, 0.954], [10.545, 3.28, 0.423], [9.129, 3.751, 8.813], [7.031, 4.702, 5.474], [2.998, 1.751, 7.645], [0.212, 2.724, 8.417], [6.983, 8.859, 1.537], [9.638, 5.724, 10.536], [5.174, 8.326, 10.677], [9.58, 1.147, 9.716], [6.375, 9.411, 8.783], [10.604, 7.275, 4.942], [2.606, 4.65, 7.718], [4.582, 10.808, 9.623], [5.211, 9.315, 3.837], [9.553, 4.807, 5.472], [3.89, 6.571, 6.206], [3.919, 0.693, 5.212], [7.611, 6.678, 6.756], [6.701, 4.806, 8.152], [1.725, 6.017, 0.691], [0.01, 8.117, 10.898], [5.546, 7.47, 7.633], [8.33, 2.948, 6.69], [2.33, 8.088, 1.864], [10.283, 10.418, 4.239], [11.034, 8.72, 2.597], [8.109, 8.402, 3.966], [0.294, 8.615, 8.477], [9.761, 6.101, 7.775], [7.349, 6.848, 10.938], [5.454, 2.158, 8.248], [2.706, 9.232, 9.943], [1.472, 10.473, 0.653]], "Ta": [[6.498, 7.897, 3.126], [7.003, 8.692, 10.668], [0.237, 10.517, 2.097], [3.12, 6.041, 2.256], [6.89, 2.746, 1.427], [10.295, 1.113, 4.914], [10.205, 7.226, 9.156], [4.499, 2.213, 6.424], [10.774, 4.156, 9.811], [4.377, 8.569, 8.904], [6.022, 3.656, 9.438], [1.848, 1.969, 9.059], [4.59, 8.444, 5.741], [2.591, 1.439, 4.098], [0.439, 7.163, 1.506], [3.46, 9.207, 2.889], [8.258, 5.673, 1.026], [10.997, 5.466, 4.468]], "Ti": [[8.522, 4.871, 7.022], [9.594, 8.736, 4.908], [3.356, 10.842, 10.989], [10.018, 2.866, 2.151], [2.645, 5.285, 9.3], [7.382, 3.0, 4.967], [0.944, 9.57, 9.877], [9.162, 1.823, 8.107], [6.398, 0.513, 9.169], [5.86, 5.875, 6.438], [7.369, 8.512, 7.308], [3.104, 4.956, 5.764]]}}, "run_times": ["melt and quench on the learned potential PET-MAD-S 1.6 (with VASP's single points, to correct its pressure), 6 runs (97 to 104 atoms): 6,047 to 9,669 s each on 4 vCPUs (AMD EPYC).", "r²SCAN+rVV10 relaxation in VASP, 6 runs (97 to 104 atoms): 645 to 2,623 s each on 16 vCPUs (AMD EPYC, Intel Xeon).", "r²SCAN response to a field in VASP, 4 runs (97 to 104 atoms): 1,013 to 2,312 s each on 16 vCPUs (AMD EPYC, Intel Xeon).", "r²SCAN+rVV10 force constants in VASP, 4 runs (97 to 104 atoms): 468 to 2,257 s each on 16 vCPUs (AMD EPYC, Intel Xeon).", "r²SCAN+rVV10 elastic constants in VASP, 6 runs (97 to 104 atoms): 809 to 1,967 s each on 16 vCPUs (AMD EPYC, Intel Xeon).", "HSE06 levels in VASP, 4 runs (97 to 104 atoms): 293 to 406 s each on 16 vCPUs (AMD EPYC).", "r²SCAN optical spectrum in VASP, 4 runs (97 to 104 atoms): 531 to 1,377 s each on 16 vCPUs (AMD EPYC, Intel Xeon)."]}